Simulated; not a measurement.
{"formula": "La6CuIn3", "space_group": "Pnnm", "property": "orbital make-up of the electronic states", "method": {"name": "r²SCAN, with Löwdin's projections of the states", "program": "our DFT code", "known_error": "In our tests on 61 crystals, our DFT code and VASP agreed within 0.05 eV on a centre and 1 point on a share nine times in ten, but another choice of orbitals often changes a share by 10 to 60% of itself, and typically moves a centre by 0.1 eV, or by 0.3 for an early metal's d and 0.7 for a metal's p."}, "notes": ["Our DFT code projects the states on free atoms' orbitals, made orthogonal by Löwdin's method, and our own script averages over energy, so counts and shares are approximate.", "A shell's centre is the mean energy of the middle 80% of its filled states, over all its element's atoms, and its marks are the means around their 10% and 90% points. Its count includes its share of the bonds, so a formally empty shell has one too.", "Energies are from the Fermi level, and states are counted down to −12 eV, or −17 for La 5d, In 5s and In 5p. A shell may have gaps between its marks, so its centre is a mean and needn't be a level. Weight in a distant band can pull a mark far out, and the centre too.", "Densities of states are of both spins, and are converged to about 5%, except beside narrow peaks and in dips. Those at the Fermi level are averaged over about 0.1 eV, so beside a steep edge they take in its tail.", "The rest of the states lies in shells that aren't named, such as most elements' outer s, or in no orbital, as between the atoms. Most metals' empty p shells aren't projected on, so their neighbours' counts and shares take in part of that weight.", "The d shell of La is wide enough to take in part of the neighbours' states, so its weight in the filled states and at the Fermi level can be too high.", "The f shell of La is empty in the free atom, so its count is mixed in from other states, and its weight in the filled states and at the Fermi level depends much on the projection.", "These states are calculated without spin–orbit coupling, which would split In 5p."], "structure": {"cell": {"a": 9.683, "b": 11.564, "c": 5.646}, "sites": [["La", "4g", -0.0007, 0.2317, 0], ["La", "4g", 0.3283, 0.9511, 0], ["La", "4g", 0.3396, 0.5578, 0], ["Cu", "2a", 0, 0, 0], ["In", "2c", 0, 0.5, 0], ["In", "4g", 0.333, 0.2547, 0]], "relaxed_in": "r²SCAN", "starting_structure": "a calculated one from the Alexandria database"}, "values": {"filled_shells": {"La 5d": {"electrons_per_atom": 2.2, "centre_eV": -1.39, "lower_mark_eV": -4.3, "upper_mark_eV": -0.3}, "La 4f": {"electrons_per_atom": 0.1, "centre_eV": -0.91, "lower_mark_eV": -3.4, "upper_mark_eV": -0.1}, "Cu 3d": {"electrons_per_atom": 9.6, "centre_eV": -3.47, "lower_mark_eV": -3.6, "upper_mark_eV": -3.2}, "In 5s": {"electrons_per_atom": 1.2, "centre_eV": -5.17, "lower_mark_eV": -5.8, "upper_mark_eV": -4.1}, "In 5p": {"electrons_per_atom": 2.1, "centre_eV": -1.17, "lower_mark_eV": -2.2, "upper_mark_eV": -0.3}}, "states_at_the_fermi_level_per_eV_per_atom": 0.6, "mean_states_per_eV_per_atom_in_ranges_from_the_fermi_level": {"−1.5 to 0 eV": 1.01, "−0.3 to 0 eV": 0.85, "0 to 0.3 eV": 0.67, "0 to 1.5 eV": 1.19}, "shares_at_the_fermi_level_percent": {"La 5d": 57, "In 5p": 24, "La 4f": 10, "In 5s": 1, "Cu 3d": 1, "the rest": 7}, "states_at_the_fermi_level_per_eV_per_atom_of_its_element": {"La 5d": 0.58, "La 4f": 0.096, "Cu 3d": 0.04, "In 5s": 0.015, "In 5p": 0.49}}, "ground_state": {"method": "r²SCAN", "program": "our DFT code", "energy_above_hull_meV_per_atom": 74, "magnetic_order": "none"}, "notes_on_the_results": {"notes": ["Within 1.5 eV of the Fermi level the density of states, per eV and atom and averaged over about 0.1 eV, is highest (2.37) at the upper end of that range. Within 1.5 eV of the Fermi level it is lowest (0.55) at the lower end of that range."]}, "run_times": {"this_property": ["Our DFT code, r²SCAN single point with density of states (20 atoms, 84 k-points, 504-point k-mesh for the density of states): 2.8 min on 16 vCPUs (Intel Xeon)."]}}